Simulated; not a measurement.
{"formula": "Y13Co2", "space_group": "P-1", "property": "magnetic ground state among collinear orders", "method": {"name": "r²SCAN", "program": "dft", "known_error": "On metals with no moment on V to Ni or in an f shell in our tests, it told rightly whether a magnet has a net moment or is an antiferromagnet in 4 of 7, gave moments to 7 of 18 that have no magnetic order, and made weak magnets' moments several times too large. Its competing phases and elements may have used any of our builds. Put on one zero, their energies agreed within 0.13 meV per atom in nine of ten, but about one magnetic run in fifty ended in another state."}, "notes": ["The moments are spins alone, and a site's is that within a sphere whose radius is about 0.4 of its atom's shortest bond.", "A label such as Y2 counts that element's sites, in the structure's order.", "r²SCAN puts the magnetic metals Cr, Fe and Co too low in energy beside many of their compounds, so one that has been made can seem unstable, most of all where that element is among its competing phases.", "r²SCAN can give a metal moments that are too large, or that the real one lacks, and can choose the wrong order."], "caution": "Some of these results are doubtful; see the notes after them.", "values": {"magnetic_order": "antiferromagnetic", "kind_of_order_is_decided_in_this_method": true, "net_moment_μB_per_formula_unit": 0.0, "site_moments_μB": {"Y2": [0.05, -0.05], "Y3": [0.11, -0.11], "Y4": [0.22, -0.22], "Y5": [0.1, -0.1], "Y6": [0.05, -0.05], "Y7": [0.12, -0.12]}, "list_of_orders": [{"order": "weak moments", "energy_meV_per_magnetic_atom": -10.5}, {"order": "the ground state's order (spins opposed in half of the Y4–Y4 pairs at 3.65 Å and all at 7.29 Å)", "energy_meV_per_magnetic_atom": -9.2}, {"order": "spins opposed in half of the Y4–Y4 pairs at 3.65 Å, all of the Co–Y4 pairs at 4.50 Å and all of the Y4–Y4 pairs at 7.29 Å (0.1 μB on Y and 0.2 μB on Co)", "energy_meV_per_magnetic_atom": -8.6}, {"order": "spins opposed in all of the Co–Y2 pairs at 2.65 Å (0.3 μB on Co)", "energy_meV_per_magnetic_atom": -6.6}, {"order": "parallel spins (0.3 μB on Co)", "energy_meV_per_magnetic_atom": 0}]}, "structure": {"cell": {"a": 6.374, "b": 8.176, "c": 9.793, "alpha": 65.13, "beta": 84.56, "gamma": 82.48}, "sites": [["Y", "1a", 0, 0, 0], ["Y", "2i", 0.0647, 0.8426, 0.6891], ["Y", "2i", 0.1629, 0.6832, 0.3878], ["Y", "2i", 0.2272, 0.5428, 0.071], ["Y", "2i", 0.3107, 0.387, 0.7742], ["Y", "2i", 0.3974, 0.2299, 0.4536], ["Y", "2i", 0.4577, 0.0801, 0.1526], ["Co", "2i", 0.1951, 0.119, 0.721]], "relaxed_in": "r²SCAN", "starting_structure": "a calculated one from the Alexandria database"}, "ground_state": {"method": "r²SCAN", "program": "dft", "energy_above_hull_meV_per_atom": 57}, "notes_on_the_results": {"notes": ["By their coarse meshes of k-points, the list's energies can be several meV off.", "Spins are parallel out to 3.60 Å, and opposed in half of the Y4–Y7 pairs at 3.66 Å and in none of the Y7–Y7 pairs at 3.71 Å. The spins form (110) layers 1.4 to 2.3 Å apart, three up and three down.", "This is the lowest state found from 34 collinear starts. The list's distances and energies, per magnetic atom, are from rougher runs with fewer k-points, on the structure relaxed from parallel spins. With the two compared states relaxed and with the full k-points, this state lies 6.7 meV per magnetic atom below parallel spins. The order that is lowest in the list ends 1.5 meV per magnetic atom above this one. The list leaves out further states, from −7.1 up. The atoms that count as magnetic here are 31% of the Y."]}}